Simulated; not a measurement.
{"formula": "Sn3O4", "space_group": "P4_2/mbc", "property": "phonon spectrum", "method": {"name": "harmonic phonons by finite displacements in r²SCAN", "program": "The DFT code for the forces and phonopy 4.13 for the interpolation, with our own scripts for the force constants and sums", "known_error": "In our tests of r²SCAN on insulators without moments, the highest optical frequency at Γ, without any longitudinal shift, was typically 1.3% from the measured one (91 crystals) and the entropy at 298 K 1.2% (62), with nine in ten within about 6 and 4%, but one soft polar mode was 30% too low."}, "notes": ["The force constants are from frozen waves at 6 distinct wavevectors, on a superlattice that is at least 12 Å across.", "The LO–TO splitting is from Born charges and ε∞ found by perturbation theory with r²SCAN.", "The sums over the modes are given whether or not the crystal survives to each temperature, and leave out anharmonicity and thermal expansion.", "An instability between the calculated wavevectors could be missed, as could a weak one to a uniform strain.", "The Debye temperature is that of a Debye spectrum with the same mean frequency, and can lie far from the usual one, which rests on the sound waves.", "The dispersion's lines are in the reciprocal axes of the conventional cell, and run from Γ up to the wave that doubles the primitive cell. A point with * is interpolated, which is least sure for the lowest branches, and can make a real mode imaginary. At ζ = 0 the longitudinal modes have their shift for that direction.", "The values leave out spin–orbit coupling.", "The remaining notes are on the crystal's structure and ground state.", "The gap in r²SCAN is typically 20 to 30% too narrow, by our tests."], "values": {"has_imaginary_modes": false, "highest_frequency_cm-1": 622, "optical_frequencies_at_gamma_cm-1": [53, 53, 59, 74, 82, 82, 90, 90, 90, 99, 99, 104, 106, 108, 112, 114, 123, 125, 125, 136, 136, 158, 158, 161, 162, 169, 173, 179, 180, 180, 187, 202, 202, 213, 215, 215, 223, 264, 265, 265, 289, 310, 316, 316, 319, 333, 348, 348, 349, 398, 398, 406, 420, 420, 421, 431, 443, 445, 445, 456, 471, 471, 481, 489, 500, 500, 503, 523, 523, 525, 543, 546, 546, 552, 552, 563, 575, 586, 611, 616, 622], "frequencies_at_zone_boundary_cm-1": {"M": [18, 18, 36, 36, 56, 56, 67, 67, 81, 81, 103, 103, 104, 104, 104, 104, 109, 109, 117, 117, 119, 119, 134, 134, 160, 160, 164, 164, 171, 171, 179, 179, 182, 182, 210, 210, 216, 216, 217, 217, 267, 267, 301, 301, 306, 306, 315, 315, 325, 325, 358, 358, 398, 398, 421, 421, 424, 424, 424, 424, 446, 446, 485, 485, 496, 496, 500, 500, 500, 500, 510, 510, 524, 524, 561, 561, 572, 572, 581, 581, 604, 604, 619, 619], "X": [37, 37, 48, 48, 57, 57, 61, 61, 77, 77, 96, 96, 102, 102, 107, 107, 109, 109, 118, 118, 124, 124, 129, 129, 157, 157, 165, 165, 178, 178, 178, 178, 184, 184, 210, 210, 214, 214, 216, 216, 262, 262, 291, 291, 308, 308, 323, 323, 332, 332, 364, 364, 397, 397, 421, 421, 422, 422, 425, 425, 447, 447, 471, 471, 485, 485, 506, 506, 516, 516, 519, 519, 528, 528, 547, 547, 559, 559, 581, 581, 608, 608, 619, 619], "Z": [44, 44, 54, 54, 78, 78, 81, 81, 82, 82, 89, 89, 89, 89, 103, 103, 105, 105, 107, 107, 147, 147, 150, 150, 165, 165, 166, 166, 186, 186, 191, 191, 201, 201, 202, 202, 224, 224, 241, 241, 244, 244, 252, 252, 276, 276, 313, 313, 332, 332, 342, 342, 429, 429, 430, 430, 434, 434, 438, 438, 457, 457, 463, 463, 474, 474, 509, 509, 519, 519, 532, 532, 532, 532, 550, 550, 571, 571, 578, 578, 602, 602, 605, 605], "R": [51, 51, 55, 55, 67, 67, 78, 78, 82, 82, 90, 90, 91, 91, 94, 94, 115, 115, 117, 117, 149, 149, 154, 154, 160, 160, 161, 161, 185, 185, 187, 187, 202, 202, 204, 204, 225, 225, 235, 235, 248, 248, 250, 250, 299, 299, 306, 306, 323, 323, 338, 338, 418, 418, 421, 421, 444, 444, 450, 450, 454, 454, 461, 461, 494, 494, 502, 502, 516, 516, 517, 517, 542, 542, 549, 549, 570, 570, 579, 579, 602, 602, 604, 604], "A": [59, 59, 59, 59, 69, 69, 69, 69, 77, 77, 77, 77, 108, 108, 108, 108, 111, 111, 111, 111, 151, 151, 151, 151, 156, 156, 156, 156, 188, 188, 188, 188, 203, 203, 203, 203, 238, 238, 238, 238, 246, 246, 246, 246, 307, 307, 307, 307, 319, 319, 319, 319, 429, 429, 429, 429, 437, 437, 437, 437, 461, 461, 461, 461, 489, 489, 489, 489, 516, 516, 516, 516, 558, 558, 558, 558, 568, 568, 568, 568, 603, 603, 603, 603]}, "dispersion_cm-1": {"(ζ, 0, 0)": {"ζ = 0": [0, 0, 0, 53, 53, 59, 74, 82, 82, 90, 90, 95, 99, 99, 104, 106, 108, 112, 114, 123, 125, 127, 136, 136, 158, 158, 161, 162, 169, 173, 179, 180, 180, 187, 202, 213, 215, 215, 221, 223, 264, 265, 266, 289, 310, 316, 319, 329, 333, 348, 349, 377, 398, 398, 406, 420, 421, 423, 431, 443, 445, 445, 456, 471, 481, 489, 501, 501, 503, 523, 523, 525, 527, 543, 546, 552, 552, 563, 575, 586, 603, 611, 616, 622], "ζ = 1/4*": [19, 25, 33, 50, 55, 58, 66, 77, 79, 81, 94, 99, 100, 102, 104, 106, 107, 111, 113, 122, 127, 128, 130, 130, 157, 158, 163, 164, 172, 174, 180, 180, 182, 186, 204, 214, 215, 215, 218, 221, 262, 264, 273, 296, 308, 313, 315, 330, 332, 339, 356, 373, 397, 397, 410, 421, 422, 422, 429, 434, 446, 447, 463, 472, 482, 488, 502, 504, 509, 521, 522, 522, 523, 541, 547, 549, 555, 562, 577, 584, 605, 610, 617, 621], "ζ = 1/2": [37, 37, 48, 48, 57, 57, 61, 61, 77, 77, 96, 96, 102, 102, 107, 107, 109, 109, 118, 118, 124, 124, 129, 129, 157, 157, 165, 165, 178, 178, 178, 178, 184, 184, 210, 210, 214, 214, 216, 216, 262, 262, 291, 291, 308, 308, 323, 323, 332, 332, 364, 364, 397, 397, 421, 421, 422, 422, 425, 425, 447, 447, 471, 471, 485, 485, 506, 506, 516, 516, 519, 519, 528, 528, 547, 547, 559, 559, 581, 581, 608, 608, 619, 619]}, "(ζ, ζ, 0)": {"ζ = 0": [0, 0, 0, 53, 53, 59, 74, 82, 82, 90, 90, 95, 99, 99, 104, 106, 108, 112, 114, 123, 125, 127, 136, 136, 158, 158, 161, 162, 169, 173, 179, 180, 180, 187, 202, 213, 215, 215, 221, 223, 264, 265, 266, 289, 310, 316, 319, 329, 333, 348, 349, 377, 398, 398, 406, 420, 421, 423, 431, 443, 445, 445, 456, 471, 481, 489, 501, 501, 503, 523, 523, 525, 527, 543, 546, 552, 552, 563, 575, 586, 603, 611, 616, 622], "ζ = 1/4*": [6, 25, 46, 55, 56, 57, 57, 68, 76, 86, 99, 99, 103, 103, 104, 106, 108, 109, 112, 121, 122, 124, 128, 136, 154, 161, 162, 165, 171, 175, 180, 181, 182, 185, 206, 214, 215, 215, 215, 219, 262, 264, 279, 299, 312, 313, 316, 318, 330, 335, 356, 368, 397, 397, 414, 421, 421, 423, 427, 431, 446, 447, 469, 479, 483, 487, 500, 506, 510, 511, 519, 524, 524, 526, 554, 555, 559, 570, 578, 583, 602, 609, 617, 620], "ζ = 1/2": [18, 18, 36, 36, 56, 56, 67, 67, 81, 81, 103, 103, 104, 104, 104, 104, 109, 109, 117, 117, 119, 119, 134, 134, 160, 160, 164, 164, 171, 171, 179, 179, 182, 182, 210, 210, 216, 216, 217, 217, 267, 267, 301, 301, 306, 306, 315, 315, 325, 325, 358, 358, 398, 398, 421, 421, 424, 424, 424, 424, 446, 446, 485, 485, 496, 496, 500, 500, 500, 500, 510, 510, 524, 524, 561, 561, 572, 572, 581, 581, 604, 604, 619, 619]}, "(0, 0, ζ)": {"ζ = 0": [0, 0, 0, 53, 53, 59, 74, 82, 82, 90, 90, 90, 99, 99, 104, 107, 108, 112, 114, 123, 125, 125, 136, 136, 158, 158, 161, 162, 169, 173, 179, 180, 180, 195, 202, 202, 213, 215, 215, 223, 264, 265, 265, 289, 310, 316, 316, 319, 333, 348, 348, 349, 398, 398, 406, 420, 420, 421, 443, 445, 445, 456, 471, 471, 475, 489, 501, 501, 503, 523, 523, 525, 543, 546, 546, 552, 552, 563, 575, 586, 593, 611, 616, 622], "ζ = 1/4*": [25, 25, 56, 56, 60, 75, 76, 79, 79, 86, 86, 91, 97, 97, 105, 107, 108, 111, 111, 111, 131, 147, 147, 147, 157, 160, 161, 161, 164, 167, 191, 191, 196, 203, 203, 207, 214, 214, 217, 217, 257, 257, 267, 283, 294, 297, 314, 314, 335, 340, 340, 348, 413, 415, 415, 424, 424, 436, 438, 441, 449, 449, 466, 475, 475, 496, 501, 503, 503, 519, 519, 540, 540, 550, 551, 551, 551, 554, 587, 587, 591, 601, 612, 616], "ζ = 1/2": [44, 44, 54, 54, 78, 78, 81, 81, 82, 82, 89, 89, 89, 89, 103, 103, 105, 105, 107, 107, 147, 147, 150, 150, 165, 165, 166, 166, 186, 186, 191, 191, 201, 201, 202, 202, 224, 224, 241, 241, 244, 244, 252, 252, 276, 276, 313, 313, 332, 332, 342, 342, 429, 429, 430, 430, 434, 434, 438, 438, 457, 457, 463, 463, 474, 474, 509, 509, 519, 519, 532, 532, 532, 532, 550, 550, 571, 571, 578, 578, 602, 602, 605, 605]}}, "density_of_states": {"bin_width_cm-1": 40, "percent_of_modes": [1, 9, 13, 7, 8, 8, 4, 6, 5, 1, 8, 6, 8, 6, 6, 3]}, "mean_frequency_cm-1": 299, "mean_frequency_by_element_cm-1": {"Sn": 155, "O": 406}, "debye_temperature_of_the_mean_frequency_K": 573, "widest_gap_cm-1": 20, "branch_groups": [{"branches": 52, "range_cm-1": [0, 377], "kinetic_energy_percent": {"Sn": 66, "O": 34}}, {"branches": 32, "range_cm-1": [397, 622], "kinetic_energy_percent": {"O": 95}}], "zero_point_energy_meV_per_atom": 55.5, "vibrational_free_energy_meV_per_atom": {"50 K": 55, "100 K": 52, "200 K": 39, "298 K": 18, "600 K": -85, "1000 K": -279}, "vibrational_entropy_J_per_K_mol_atoms": {"50 K": 2.7, "100 K": 7.8, "200 K": 17.1, "298 K": 24.6, "600 K": 40.1, "1000 K": 52.4}, "isochoric_heat_capacity_J_per_K_mol_atoms": {"50 K": 4.8, "100 K": 10.1, "200 K": 16.9, "298 K": 20.3, "600 K": 23.6, "1000 K": 24.4}, "isochoric_specific_heat_at_298_K_J_per_g_K": 0.339, "mean_on_site_force_constant_N_per_m": {"Sn": 246, "O": 176}, "rms_displacement_along_one_axis_at_298_K_Å": {"Sn": 0.099, "O": 0.109}, "rms_displacement_along_one_axis_at_0_K_Å": {"Sn": 0.037, "O": 0.059}, "rms_displacement_by_axis_at_298_K_Å": {"Sn": {"c": 0.091, "perpendicular to c": 0.103}, "O": {"c": 0.087, "perpendicular to c": 0.118}}}, "measured": ["Measured on Sn3O4 (monoclinic, P21/c): highest zone-centre phonon 700 cm⁻¹ (film, 295 K, Raman)."], "structure": {"cell": {"a": 8.679, "c": 6.221}, "sites": [["Sn", "4d", 0, 0.5, 0.25], ["Sn", "8h", 0.1482, 0.1657, 0], ["O", "8g", 0.3314, 0.8314, 0.25], ["O", "8h", 0.1002, 0.6245, 0]], "relaxed_in": "r²SCAN", "starting_structure": "a guess, made by putting other elements into another crystal's structure, and relaxing or resizing it with learned potentials"}, "ground_state": {"method": "r²SCAN", "program": "dft", "energy_above_hull_meV_per_atom": 38, "magnetic_order": "none"}, "notes_on_the_results": {"notes": ["The optical frequencies at Γ are without the shift of the longitudinal modes, which takes none above the highest.", "The zone's boundary is listed only where a wave doubles the cell. The softest mode there has 86% of its kinetic energy on Sn and 14% on O, and moves the atoms mostly perpendicular to c. Sn moves furthest.", "The remaining notes are on the crystal's structure and ground state.", "The crystal's relaxation began in space group Pbam with 28 atoms in the primitive cell, and ended within 0.03 Å of the higher symmetry of space group P4_2/mbc."]}, "run_times": {"this_property": ["r²SCAN single point (28 atoms, 64 k-points): 50 s on 4 vCPUs (Intel Xeon).", "r²SCAN single point, 57 runs: from 23 s (28 atoms, 64 k-points) to 1.8 min (56 atoms, 32 k-points) on 16 vCPUs, summing to 61 min.", "r²SCAN DFPT permittivity and Born charges with their ground state (28 atoms, 45 k-points, further k-points of its own for the field's response): 35 s on 16 vCPUs (AMD EPYC).", "phonopy, phonon spectrum and thermal properties from given force constants (28 atoms): 4 s on 4 vCPUs (AMD EPYC).", "phonopy, phonon density of states from given force constants (28 atoms): 2 s on 4 vCPUs (AMD EPYC).", "phonopy, phonon dispersion from given force constants (28 atoms): 1 s on 4 vCPUs (AMD EPYC).", "Together these used 16 vCPU-hours."]}}